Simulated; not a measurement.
{"formula": "CaYNi10", "space_group": "Pmmm", "property": "relaxed structure and formation energy", "method": {"name": "r²SCAN", "program": "dft", "known_error": "On magnetic metals in our tests, it missed measured formation enthalpies by 0.08 eV per atom and volumes by 2% on average. Its competing phases and elements may have used any of our builds. Put on one zero, their energies agreed within 0.13 meV per atom in nine of ten, but about one magnetic run in fifty ended in another state."}, "notes": ["A learned potential took the relaxation's first steps, and DFT finished it. No distortion of lower symmetry was looked for, except any that an order of spins or orbitals brings, so the crystal may be unstable against one.", "The hull is built from a list of measured and predicted phases of these elements, in the same method. Most of those were relaxed by a learned potential and then loosely by DFT, which in a few left the potential's cell as it was.", "In our tests the cohesive energies of 22 transition metals missed by 0.4 eV per atom on average, and a compound carries its elements' errors in proportion.", "The states at the Fermi level are averaged over about 0.1 eV.", "A label such as Ni1 counts that element's sites, in the structure's order.", "The formation energy is relative to fcc Ca, hcp Y (ferromagnetic in r²SCAN, unlike the real metal; the moments lower that metal by about 40 meV per Y atom) and ferromagnetic fcc Ni.", "Our list of phases has no other structure of this formula, so none was compared.", "r²SCAN can give a metal moments that are too large, or that the real one lacks, and can choose the wrong order."], "values": {"formation_energy_eV_per_atom": -0.186, "energy_above_hull_meV_per_atom": 0, "cohesive_energy_eV_per_atom": 4.58, "band_gap_eV": 0.0, "states_at_fermi_level_per_eV_per_atom": 0.76, "unenhanced_sommerfeld_coefficient_mJ_per_K2_per_mol_of_atoms": 1.79, "density_g_per_cm3": 7.44, "volume_Å3_per_atom": 13.31, "magnetic_order": "ferromagnetic", "kind_of_order_is_decided_in_this_method": true, "net_moment_μB_per_formula_unit": 4.45, "dimensions_of_bonding": 3, "is_polar": false, "nearest_neighbours_Å": {"Ni–Ni": 2.4, "Y–Ni": 2.8, "Ca–Ni": 2.81}, "neighbours": {"Ca": "18 Ni (6 at 2.81, 4 at 3.12 and 8 at 3.14 Å)", "Y": "18 Ni (6 at 2.80, 8 at 3.10 and 4 at 3.12 Å)", "Ni1": "8 Ni (4 at 2.40 and 4 at 2.42 Å) and 4 Y at 3.12 Å [icosahedron]", "Ni2": "8 Ni (4 at 2.41 and 4 at 2.44 Å) and 4 Ca at 3.12 Å [icosahedron]", "Ni3": "9 Ni (6 at 2.40, 1 at 2.79 and 2 at 2.81 Å), 2 Y at 2.80 Å and 1 Ca at 2.81 Å", "Ni4": "9 Ni (6 at 2.40 to 2.41 and 3 at 2.81 to 2.82 Å), 1 Y at 2.80 Å and 2 Ca at 2.81 Å", "Ni5": "8 Ni at 2.40 to 2.45 Å, 2 Y at 3.10 Å and 2 Ca at 3.14 Å [icosahedron]"}, "shortest_distances_of_other_pairs_Å": {"Ca–Ca": 3.9, "Y–Y": 3.9}, "lowest_mixture_of_other_formulas": [{"formula": "YNi5", "space_group": "P6/mmm", "share_of_atoms": 0.5, "formation_energy_eV_per_atom": -0.292, "structure_is_from": "the Materials Project"}, {"formula": "Ca2Ni7", "space_group": "R-3m", "share_of_atoms": 0.375, "formation_energy_eV_per_atom": -0.105, "structure_is_from": "the Materials Project"}, {"formula": "Ni", "share_of_atoms": 0.125}], "energy_above_that_mixture_meV_per_atom": -1}, "structure": {"cell": {"a": 3.902, "b": 4.864, "c": 8.418}, "sites": [["Ca", "1a", 0, 0, 0], ["Y", "1g", 0, 0.5, 0.5], ["Ni", "1d", 0.5, 0, 0.5], ["Ni", "1f", 0.5, 0.5, 0], ["Ni", "2q", 0, 0, 0.3341], ["Ni", "2r", 0, 0.5, 0.1674], ["Ni", "4v", 0.5, 0.2523, 0.2527]], "relaxed_in": "r²SCAN", "before_relaxation": {"source": "a calculated one from the Alexandria database", "space_group": "Pmmm", "cell": {"a": 3.947, "b": 4.912, "c": 8.491}, "sites": [["Ca", "1a", 0, 0, 0], ["Y", "1g", 0, 0.5, 0.5], ["Ni", "1d", 0.5, 0, 0.5], ["Ni", "1f", 0.5, 0.5, 0], ["Ni", "2q", 0, 0, 0.3343], ["Ni", "2r", 0, 0.5, 0.168], ["Ni", "4v", 0.5, 0.2522, 0.2528]]}}, "notes_on_the_results": {"notes": ["The relaxed crystal is itself among the listed phases, one from Alexandria."]}, "run_times": {"relaxation_and_ground_state": ["The learned potential PET-OMat, first guess at the structure, which DFT may not use (12 atoms): 7 s on 4 vCPUs (AMD EPYC).", "r²SCAN single point, 3 runs (12 atoms): from 17 s (60 k-points, spin-polarised) to 26 s (550 k-points) on 4 vCPUs (AMD EPYC), summing to 60 s.", "r²SCAN single point, 11 runs (12 atoms, spin-polarised): from 9 s (280 k-points, light settings) to 20 s (550 k-points) on 16 vCPUs (AMD EPYC), summing to 2.2 min.", "r²SCAN relaxation, 2 runs (12 atoms, 252 k-points): 16 s (7 steps) and 18 s (spin-polarised, 5 steps) on 16 vCPUs (AMD EPYC).", "r²SCAN single point (12 atoms, 280 k-points, spin-polarised, light settings): 44 s on 16 vCPUs (AMD EPYC).", "r²SCAN single point with band energies (12 atoms, 550 k-points, bands at 250 k-points, spin-polarised): 34 s on 16 vCPUs (AMD EPYC).", "Together these used 69 vCPU-minutes."]}}